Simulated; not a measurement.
{"title": "Selective deposition: Ru(tmm)(CO)₃ [tricarbonyl(trimethylenemethane)ruthenium] on a layer of the inhibitor AcOH [acetic acid] on bare C54-TiSi₂(001)", "layer": {"each_molecule_binds_by": "AcOH → C₂H₃O₂* + H*", "molecules_in_the_full_cell": 5, "molecules_per_nm2": 3.2, "note": "The layer is taken as given here, whether or not it would form and last at a process's temperature."}, "notation": "A star marks what is bound to the surface, and an inhibitor's group is written as its formula in square brackets.", "series": [{"series": "Selective deposition: Ru(tmm)(CO)₃ [tricarbonyl(trimethylenemethane)ruthenium] on a layer of AcOH [acetic acid] on each surface", "what_changes": "the surface"}, {"series": "Selective deposition: each precursor on a layer of AcOH [acetic acid] on bare C54-TiSi₂(001)", "what_changes": "the precursor"}, {"series": "Selective deposition: Ru(tmm)(CO)₃ [tricarbonyl(trimethylenemethane)ruthenium] on a layer of each inhibitor on bare C54-TiSi₂(001)", "what_changes": "the inhibitor"}], "method": {"slab": "The slab was cut from the bulk crystal, with 4 atomic layers. The lowest 2 are held at the bulk's places. Learned potentials proposed the layer's packing. For this record DFT relaxed all but the 48 held atoms of the slab's 136 (Ti₃₂Si₆₄C₁₀H₂₀O₁₀), in a periodic cell of 12.55 by 12.62 Å at 98° (1.57 nm²) that is 27.5 Å high. Those atoms and that height are the full layer's.", "dft": "Plane-wave PAW DFT, with a cutoff of 540 eV (around which the plane waves fade out), a 2×2 mesh of k-points shifted from Γ by 0.5 and 0.5 of a step, Gaussian smearing of 0.2 eV and a dipole correction. Each gas is one molecule in a box, at the same cutoff. Structures were converged on r²SCAN+rVV10's own forces, to 0.05 eV/Å, or at worst 0.1, unless a doubt says otherwise, by our optimiser, in which a learned potential only chooses the next point. Each energy is then a single point with a search for lower electronic states, magnetic ones included. The values in optB88-vdW and rev-vdW-DF2 are such single points on r²SCAN+rVV10's structures, and not those methods' own minima or saddles.", "search": "The structures were proposed by the potential PET-MAD (PET-MAD-S 1.6, learned from r²SCAN without spin), with D3(BJ) added. For binding, the whole precursor was dropped on the layer from up to 32 starts, and the lowest were briefly annealed with the layer. A reaction's own start counts as bound too, unless the potential's way in to it has a hump that would hinder it. A lower start behind such a hump is noted, or listed as a reaction if it binds by over 1.8 eV. Each search's energies count from the lowest, in DFT, of a few forms of the layer alone, among them any lower one that it had itself made. These reactions were searched, unless a note says otherwise: the sort that is fastest on the clean face and up to two others, at the roomiest places that the layer leaves, and the likeliest of a few sorts of attack on the inhibitor. For each, the precursor was lowered into the layer from up to 32 starts, held with its bonds half made, and annealed. The lowest structures were climbed to saddles, or scanned along those bonds. Where the top was low, the precursor was also drawn back out by stages, to look for a higher point on its way in. DFT then converged the best path's top and its products, but didn't follow the path between them. A saddle has a negative curvature in DFT along the reacting bonds, and may have soft unstable motions besides. Where none was reached, the top is a structure that springs held, without the springs' energy, which can lie above or below the true saddle. Where the way in has a top too, the values are for the one whose free energy at 500 K is estimated to be higher, and each rate takes whichever is higher by its own method and temperature. A second learned potential also annealed some of the best structures, and its structure is used where DFT found that clearly lower. A lower pose or path, or another reaction altogether, may exist.", "states": "All of these are r²SCAN+rVV10's, unless a key names another method. An atom's number is its place in the cell, and a bonded neighbour is any atom within about 1.3 times the sum of the covalent radii, which at a saddle can be a mere contact. Energies count from the surface before the step, with any arriving gas far away. The dipole is the whole cell's, and is positive where its positive end is on top. The room above a site is the mean distance to the inhibitors' nearest heavy atom from points 1.5, 3 and 4.5 Å above it, each counted up to 6 Å. Positions are those of the precursor and the atoms that hold it, with the vacuum along +z.", "rates": "Rates are by transition-state theory, from each named method's energies on r²SCAN+rVV10's structures, with a value for each temperature. The spread is the range of the methods' logarithms. rev-vdW-DF2 and optB88-vdW are close kin, so their agreement shows little. Gases are ideal, with their translation, rigid rotation, symmetry number and spin. Estimated vibrations come from a rule of ours, which turns a gas's rigid motions into soft vibrations and is fitted to calculated ones, so their prefactors are only typical ones. On 919 calculated states, most of them outside that fit, it misses the free energy's thermal part by 12% on average (about 13-fold in a rate at 280 °C), and by far more with bulky ligands, so it's shifted to match a like calculated state where there is one. For a bulky precursor that is bonded or reacting on an insulator's layer, that shift instead comes from fits of ours to how tightly its structure is held, made on about 4,000 calculated states. With each face left out in turn, they miss those states' thermal part by 5% on average (about threefold in a rate at 250 °C). They're less sure in the most crowded states, and at a top that is no saddle. On a conductor's layer the same fits are used, and are less sure, since they were made on insulators. They're corrected there by half of their mean miss on the clean face, for that precursor or else for others. Every site is taken to cover 0.2 nm², to match the calculated one, to ignore its neighbours and to trap each molecule that strikes it while it's empty. Desorption follows from that by detailed balance. “At once” marks a constant over kT/h, about 10¹³ s⁻¹, where this theory fails and no spread is given. A reaction's rate is how fast an unreacted site is converted for good, if that were its only reaction. A product can fall back until its by-product leaves, or until a further step uses it up, which is assumed to take a second. Only the time that a site spends unreacted is counted, so a rate can exceed that step's. The rate includes the wait for a molecule, so it can't exceed the collisions, and methods that all reach that limit may still differ on the barrier. Tunnelling, other conformers and a weakly bound molecule's free gliding are left out, so the spread isn't the whole error. These are single steps on an ideal face, and not rates of growth."}, "known_errors": ["This method's transition states missed our check against measurements: r²SCAN+rVV10 put 18 of 19, mostly of small molecules on silicon and metals, lower against the gas than experiments do, and was off by 0.38 eV on average (76% of their mean size, or 3.7 decades in a rate at 250 °C), and rev-vdW-DF2 by 0.30 eV (59%). A second check judged r²SCAN+rVV10's mean errors by pass marks that we fixed beforehand. Its measurements are mostly of small molecules, and its desorptions mostly of weakly bound ones, near 200 K. The 55 free-energy barriers to desorption from metals were 22% off, mostly too high, which passes, but is no better than guessing one value for all (rev-vdW-DF2 was 30% off, mostly too low, and misses). Without Au and Ag r²SCAN+rVV10's error is 32%, which would miss. The 31 on bare oxides and graphite were 18% off, which passes (rev-vdW-DF2 was 29% off, and misses). The 20 prefactors of desorption were 1.5 decades off, mostly too high, which only just passes, but is no better than guessing one value for all. The 16 free-energy barriers to a first reaction on metals were 26% off, mostly too low, which misses (rev-vdW-DF2 was 26% off, mostly too low, and misses). The 14 free-energy barriers to a layer's decomposition on metals were 51% off, mostly too high, which misses, and is no better than guessing one value for all (rev-vdW-DF2 was 50% off, and misses). The worst was four times too high, in a perfect layer that left its fragments no free site, and 3 more layers gave no value. The 10 chances that a precursor reacts at a collision were 4.2 decades off, too high in 8, which misses, and is no better than guessing one value for all (rev-vdW-DF2 was 4.0 decades off, too high in 8, and misses). About half of those references are our estimates from the dose that saturates a face, whereas the calculation is for its best site. The 12 chances that H₂ or CH₄ reacts at a collision with a metal were 1.6 decades off, too high in 12, which passes (rev-vdW-DF2 was 1.0 decades off, too high in 10, and passes). The 43 full layers' densities were 27% off, which misses. On metals the outcome was right for 42 of 43 molecules that react on heating, and 18 of 27 that leave whole, which misses. Another 5 of its slowest cases hadn't ended. No rate was checked for a precursor of Mo, Ru or Hf, on a native oxide, or for any precursor on a layer.", "The layer is one packing in a small periodic cell, on an ideal slab, and a missing molecule repeats in every cell. A real layer has a range of gaps, and boundaries and dirt, and can spread aside to make room. A co-reactant can also change it, as by hydrolysing a silane's remaining ligands. So these numbers don't say whether a real film grows. No barrier in a layer has been checked against a measurement.", "Forty cases on layers were searched again, from another seed and with twice the effort. In r²SCAN+rVV10, 76 bound states moved by 0.06 eV on average (5% of the binding), and three were lower by 0.2 to 0.9 eV. 126 reactions' tops moved by 0.15 eV (13% of their mean distance from the gas's level): 12 were lower by 0.2 to 1.3 eV, and 14 higher by 0.2 to 1.0. So the fastest rate at 250 °C moved over a hundredfold on 17 of 75 faces. Both searches share their potentials and their rules for sites, and can miss the same path.", "Outside the rates, energies are electronic ones, extrapolated to no smearing, with no zero-point, thermal or entropy terms and no spin–orbit coupling. They hold for this slab and coverage, and the slab's size wasn't varied for this case.", "These are calculated steps on ideal slabs, and no forecast of whether or where a film grows, even where the methods agree. A rule that we built on such steps called 22 of 50 published cases of selective deposition rightly (44%), where always saying “no selectivity” gets 25.", "The TiSi₂(001) slab isn't in its lowest form. The values here count from the slab as it was prepared, unless they say otherwise. We didn't test whether a state has taken a lower form."], "on_the_full_layer": {"the_layer_alone": {"room_above_the_roomiest_site_Å": 3.8, "work_function_eV": 3.73, "dipole_e_Å": 0.14}, "binding": {"value": {"quantity": "adsorption energy of the whole precursor, which is negative where it binds", "eV": {"r²SCAN+rVV10": -0.75, "optB88-vdW": -0.89, "rev-vdW-DF2": -0.62}, "agreement": "The slab's 3 methods with dispersion agree on the sign, and span 0.27 eV, or 36% of r²SCAN+rVV10's value."}, "held_by": "bonding of its O to the face's Ti", "shortest_distances_Å": {"its O to the face's Ti": 2.3}, "height_of_its_Ru_above_the_undisturbed_layer's_highest_heavy_atom_Å": 0.6, "bader_charge_of_the_bound_molecule_e": -0.06}, "reactions": [{"sort": "scission of its Ru–tmm bond", "equation": "Ru(tmm)(CO)₃ → Ru(CO)₃* + tmm*", "outcome": "Its products didn't keep their bonds as DFT relaxed them."}, {"sort": "scission of its Ru–CO bond", "equation": "Ru(tmm)(CO)₃ → Ru(tmm)(CO)₂* + CO*", "outcome": "Its products didn't keep their bonds as DFT relaxed them."}, {"sort": "an attack at a lone pair of the inhibitor's O", "equation": "[C₂H₃O₂]* + Ru(tmm)(CO)₃ → [C₂H₃O₂]Ru(tmm)(CO)₂* + CO", "outcome": "DFT converged a saddle, which in the learned potential leads from the whole precursor to the products. On the way in between the inhibitors, the potential found no hump that lay above both its own top of the reaction and a level 1.1 eV under the gas.", "values": [{"quantity": "energy of the saddle, from the layer and the gas apart", "eV": {"r²SCAN+rVV10": 1.13, "optB88-vdW": 0.88, "rev-vdW-DF2": 1.2}, "agreement": "The slab's 3 methods with dispersion agree on the sign, and span 0.32 eV, or 28% of r²SCAN+rVV10's value."}, {"quantity": "barrier, from the bound precursor to the saddle", "eV": {"r²SCAN+rVV10": 1.88, "optB88-vdW": 1.76, "rev-vdW-DF2": 1.82}, "agreement": "The slab's 3 methods with dispersion span 0.12 eV, or 6% of r²SCAN+rVV10's value."}, {"quantity": "reaction energy with all the products on the surface, from the layer and the gas apart", "eV": {"r²SCAN+rVV10": -0.52, "optB88-vdW": -0.62, "rev-vdW-DF2": -0.37}, "agreement": "The slab's 3 methods with dispersion agree on the sign, and span 0.25 eV, or 48% of r²SCAN+rVV10's value."}, {"quantity": "reaction energy with its last product in the gas, from the layer and the gas apart", "eV": {"r²SCAN+rVV10": 0.61, "optB88-vdW": 0.45, "rev-vdW-DF2": 0.7}, "agreement": "The slab's 3 methods with dispersion agree on the sign, and span 0.25 eV, or 41% of r²SCAN+rVV10's value."}], "states": [{"state": "the reaction's top", "energy_eV": 1.13, "lengths_Å": {"Ru137–O131": 2.88, "Ru137–C148": 3.02}, "height_of_its_Ru_above_the_undisturbed_layer's_highest_heavy_atom_Å": 0.2, "bonded_neighbours_Å": {"O131": "C130 1.40, Ti78 1.97", "Ru137": "C152 1.87, C150 1.88, C139 2.07, C141 2.13, C140 2.27, C138 2.29", "C148": "O149 1.14"}, "bader_charges_e": {"O131": -1.16, "Ru137": 0.87, "C148": 1.14}, "work_function_eV": 3.77, "dipole_e_Å": 0.1}, {"state": "the products on the surface", "energy_eV": -0.52, "lengths_Å": {"Ru137–O131": 2.25, "Ru137–C148": 4.92}, "height_of_its_Ru_above_the_undisturbed_layer's_highest_heavy_atom_Å": -0.3, "bonded_neighbours_Å": {"O131": "C130 1.41, Ti78 1.98, Ru137 2.25", "Ru137": "C150 1.87, C152 1.88, C139 2.07, C141 2.16, C138 2.25, C140 2.27, O131 2.25", "C148": "O149 1.15, Ti75 2.08"}, "bader_charges_e": {"O131": -1.17, "Ru137": 0.93, "C148": 0.89}, "work_function_eV": 4.2, "dipole_e_Å": -0.27}, {"state": "the surface without what leaves", "energy_eV": 0.61, "lengths_Å": {"Ru137–O131": 2.25}, "height_of_its_Ru_above_the_undisturbed_layer's_highest_heavy_atom_Å": -0.2, "bonded_neighbours_Å": {"O131": "C130 1.41, Ti78 1.98, Ru137 2.25", "Ru137": "C150 1.87, C152 1.88, C139 2.07, C141 2.16, C138 2.26, C140 2.27, O131 2.25"}, "bader_charges_e": {"O131": -1.18, "Ru137": 0.93}, "work_function_eV": 4.15, "dipole_e_Å": -0.23}], "positions_Å": {"the reaction's top": "Ti78 6.82 13.36 12.56; C130 4.66 13.14 14.20; O131 6.04 13.26 14.37; Ru137 7.22 14.54 16.66; C138 8.17 13.06 18.14; C139 7.19 13.94 18.65; C140 5.84 13.70 18.26; C141 7.57 15.33 18.61; H142 9.22 13.26 18.33; H143 7.90 12.02 17.97; H144 5.07 14.40 18.58; H145 5.52 12.68 18.08; H146 6.85 16.08 18.91; H147 8.61 15.58 18.80; C148 8.45 12.12 15.34; O149 8.50 11.04 15.70; C150 8.82 15.23 15.96; O151 9.84 15.73 15.74; C152 6.16 16.01 16.18; O153 5.57 16.99 16.11"}}], "rates": {"celsius": [150, 250, 350], "gas_pressure_Pa": 10, "log10_collisions_with_a_site_per_second": [4.2, 4.2, 4.1], "the_whole_molecule": {"vibrations": "estimated", "entropy_of_adsorption_J_per_mol_K_at_250_C_and_1_bar": -189, "desorption": {"log10_prefactor_per_second_at_250_C": 17.8, "arrhenius_activation_energy_eV_at_250_C": {"r²SCAN+rVV10": 0.69, "rev-vdW-DF2": 0.55, "optB88-vdW": 0.82}, "log10_rate_constant_per_second": {"r²SCAN+rVV10": [9.6, 11.2, 12.3], "rev-vdW-DF2": [11.2, 12.5, "at once"], "optB88-vdW": [8.0, 9.9, 11.1], "spread": [3.2, 2.6, null]}}, "log10_share_of_sites_taken_if_it_did_not_react": {"r²SCAN+rVV10": [-5.4, -7.0, -8.1], "rev-vdW-DF2": [-7.0, -8.3, -9.2], "optB88-vdW": [-3.8, -5.7, -7.0], "spread": [3.2, 2.6, 2.2]}}, "reactions": [{"equation": "[C₂H₃O₂]* + Ru(tmm)(CO)₃ → [C₂H₃O₂]Ru(tmm)(CO)₂* + CO, where the inhibitor's group is in square brackets", "vibrations": "estimated", "over_its_transition_state_from_the_bound_molecule": {"log10_prefactor_per_second_at_250_C": 12.7, "arrhenius_activation_energy_eV_at_250_C": {"r²SCAN+rVV10": 1.85, "rev-vdW-DF2": 1.79, "optB88-vdW": 1.74}, "log10_rate_constant_per_second": {"r²SCAN+rVV10": [-9.4, -5.2, -2.3], "rev-vdW-DF2": [-8.7, -4.6, -1.8], "optB88-vdW": [-8.0, -4.1, -1.4], "spread": [1.4, 1.1, 0.9]}}, "log10_reverse_rate_constant_per_second": {"r²SCAN+rVV10": [-6.2, -2.5, 0.0], "rev-vdW-DF2": [-5.4, -1.9, 0.5], "optB88-vdW": [-4.4, -1.1, 1.2], "spread": [1.8, 1.4, 1.2]}, "desorption_of_its_by_product": {"log10_prefactor_per_second_at_250_C": 15.6, "arrhenius_activation_energy_eV_at_250_C": {"r²SCAN+rVV10": 1.02, "rev-vdW-DF2": 0.97, "optB88-vdW": 0.96}, "log10_rate_constant_per_second": {"r²SCAN+rVV10": [3.4, 5.8, 7.3], "rev-vdW-DF2": [4.1, 6.3, 7.8], "optB88-vdW": [4.2, 6.4, 7.8], "spread": [0.8, 0.6, 0.5]}}, "log10_chance_that_a_colliding_molecule_reacts_before_it_leaves": {"r²SCAN+rVV10": [-19.0, -16.4, -14.6], "rev-vdW-DF2": [-19.9, -17.1, -15.2], "optB88-vdW": [-16.0, -14.0, -12.5], "spread": [3.9, 3.1, 2.7]}, "log10_rate_per_site_per_second": {"r²SCAN+rVV10": [-14.8, -12.2, -10.4], "rev-vdW-DF2": [-15.7, -13.0, -11.1], "optB88-vdW": [-11.8, -9.8, -8.4], "spread": [3.9, 3.2, 2.7]}}]}}, "on_the_layer_with_one_molecule_missing": {"the_layer_alone": {"room_above_the_roomiest_site_Å": 4.6, "work_function_eV": 3.57, "dipole_e_Å": 0.27}, "binding": {"origin": "It was proposed on the full layer, and DFT began from that layer's structures less the missing molecule, since the search here had found nothing as low.", "value": {"quantity": "adsorption energy of the whole precursor, which is negative where it binds", "eV": {"r²SCAN+rVV10": -0.72, "optB88-vdW": -0.85, "rev-vdW-DF2": -0.6}, "agreement": "The slab's 3 methods with dispersion agree on the sign, and span 0.25 eV, or 35% of r²SCAN+rVV10's value."}, "held_by": "bonding of its O to the face's Ti", "shortest_distances_Å": {"its O to the face's Ti": 2.25}, "height_of_its_Ru_above_the_undisturbed_layer's_highest_heavy_atom_Å": 0.9, "bader_charge_of_the_bound_molecule_e": -0.08, "notes": ["optB88-vdW's values are less sure, since the program warned of the bound precursor (density in vacuum).", "rev-vdW-DF2's values are less sure, since the program warned of the bound precursor (density in vacuum)."]}, "reactions": [{"sort": "scission of its Ru–tmm bond", "equation": "Ru(tmm)(CO)₃ → Ru(CO)₃* + tmm*", "outcome": "Its products didn't keep their bonds as DFT relaxed them."}, {"sort": "scission of its Ru–CO bond", "equation": "Ru(tmm)(CO)₃ → Ru(tmm)(CO)₂* + CO*"}, {"sort": "an attack at a lone pair of the inhibitor's O", "equation": "[C₂H₃O₂]* + Ru(tmm)(CO)₃ → [C₂H₃O₂]Ru(tmm)(CO)₂* + CO"}], "rates": {"celsius": [150, 250, 350], "gas_pressure_Pa": 10, "log10_collisions_with_a_site_per_second": [4.2, 4.2, 4.1], "the_whole_molecule": {"vibrations": "estimated", "entropy_of_adsorption_J_per_mol_K_at_250_C_and_1_bar": -190, "desorption": {"log10_prefactor_per_second_at_250_C": 17.9, "arrhenius_activation_energy_eV_at_250_C": {"r²SCAN+rVV10": 0.66, "rev-vdW-DF2": 0.54, "optB88-vdW": 0.78}, "log10_rate_constant_per_second": {"r²SCAN+rVV10": [10.0, 11.5, 12.5], "rev-vdW-DF2": [11.4, 12.7, "at once"], "optB88-vdW": [8.5, 10.3, 11.5], "spread": [2.9, 2.4, null]}}, "log10_share_of_sites_taken_if_it_did_not_react": {"r²SCAN+rVV10": [-5.8, -7.3, -8.4], "rev-vdW-DF2": [-7.2, -8.5, -9.4], "optB88-vdW": [-4.3, -6.1, -7.4], "spread": [2.9, 2.4, 2.0]}}, "reactions": [{"equation": "Ru(tmm)(CO)₃ → Ru(tmm)(CO)₂* + CO*"}, {"equation": "[C₂H₃O₂]* + Ru(tmm)(CO)₃ → [C₂H₃O₂]Ru(tmm)(CO)₂* + CO, where the inhibitor's group is in square brackets", "vibrations": "estimated", "over_its_transition_state_from_the_bound_molecule": {"log10_prefactor_per_second_at_250_C": 11.7, "arrhenius_activation_energy_eV_at_250_C": {"r²SCAN+rVV10": 1.15, "rev-vdW-DF2": 1.16, "optB88-vdW": 1.17}, "log10_rate_constant_per_second": {"r²SCAN+rVV10": [-1.9, 0.7, 2.5], "rev-vdW-DF2": [-2.0, 0.6, 2.4], "optB88-vdW": [-2.2, 0.5, 2.3], "spread": [0.3, 0.2, 0.2]}}, "log10_reverse_rate_constant_per_second": {"r²SCAN+rVV10": [12.7, 12.7, 12.8], "rev-vdW-DF2": [12.7, 12.7, 12.8], "optB88-vdW": [12.8, 12.8, 12.8], "spread": [0.1, 0.1, 0.0]}, "log10_chance_that_a_colliding_molecule_reacts_before_it_leaves": {"r²SCAN+rVV10": [-11.9, -10.8, -10.1], "rev-vdW-DF2": [-13.5, -12.1, -11.1], "optB88-vdW": [-10.7, -9.8, -9.2], "spread": [2.8, 2.3, 1.9]}, "log10_rate_per_site_per_second_if_it_were_the_only_reaction": {"r²SCAN+rVV10": [-7.7, -6.7, -5.9], "rev-vdW-DF2": [-9.2, -7.9, -7.0], "optB88-vdW": [-6.5, -5.7, -5.1], "spread": [2.7, 2.2, 1.9]}}]}}, "notes_on_the_results": {"doubts": ["This four-layer slab takes a slight (2×1) distortion, which is calculated and not a measured one."]}, "run_times": ["annealing of the layer with the learned potential PET-MAD and D3(BJ), 2 runs (128 to 136 atoms): 236 to 418 s each on 16 vCPUs (AMD EPYC, Intel Xeon).", "search for the precursor's poses on the layer with the learned potential PET-MAD and D3(BJ), 2 runs (145 to 153 atoms): 830 to 944 s each on 16 vCPUs (AMD EPYC).", "search for the precursor's reaction in the layer with the learned potential PET-MAD and D3(BJ), 6 runs (145 to 153 atoms): 1,954 to 3,718 s each on 16 vCPUs (AMD EPYC, Intel Xeon).", "r²SCAN+rVV10 relaxation of a molecule in the DFT code, with the learned potential PET-MAD choosing the steps, 2 runs (2 to 17 atoms): 14 to 42 s each on 8 vCPUs (AMD EPYC).", "r²SCAN+rVV10 single point of a molecule in the DFT code, with a search for lower electronic states, 2 runs (2 to 17 atoms): 18 to 45 s each on 8 vCPUs (AMD EPYC).", "r²SCAN+rVV10 relaxation, with the learned potential PET-MAD choosing the steps, 18 runs (128 to 153 atoms): 42 to 1,092 s each on 16 vCPUs (AMD EPYC, Intel Xeon).", "anneals by molecular dynamics, and relaxations with a learned potential, and not DFT, 7 runs (145 to 153 atoms): 161 to 190 s each on one shared H100.", "r²SCAN+rVV10 single point, with a search for lower electronic states, 14 runs (128 to 153 atoms): 568 to 1,583 s each on 16 vCPUs (AMD EPYC, Intel Xeon).", "r²SCAN+rVV10 search for a saddle in the DFT code, with the learned potential PET-MAD choosing the steps, 4 runs (145 to 153 atoms): 396 to 2,735 s each on 16 vCPUs (AMD EPYC, Intel Xeon).", "rev-vdW-DF2 single point, with a search for lower electronic states, 14 runs (128 to 153 atoms): 274 to 1,070 s each on 16 vCPUs (AMD EPYC, Intel Xeon).", "optB88-vdW single point, with a search for lower electronic states, 14 runs (128 to 153 atoms): 264 to 1,061 s each on 16 vCPUs (AMD EPYC, Intel Xeon).", "rev-vdW-DF2 single point of a molecule in the DFT code, with a search for lower electronic states, 2 runs (2 to 17 atoms): 12 to 36 s each on 8 vCPUs (AMD EPYC).", "optB88-vdW single point of a molecule in the DFT code, with a search for lower electronic states, 2 runs (2 to 17 atoms): 10 to 38 s each on 8 vCPUs (AMD EPYC)."]}